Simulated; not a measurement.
{"formula": "Gd2MoO6", "space_group": "C2/c", "property": "dielectric response", "method": {"name": "PBEsol+U (U = 4.38 eV on Mo) perturbation theory, at 0 K, in its magnetic order", "program": "dft", "known_error": "In our tests of PBEsol on magnetic insulators, nearly all with a U, the electronic permittivity was typically 17% above the measured one (17 crystals, whose mean errors ran from 5 to 40%), and the static one typically 15% off, mostly too high, and at worst by about 43% (19, many measured at room temperature)."}, "notes": ["The indices and the reflectance, at normal incidence, hold well below the gap and above the vibrations, and the polarisability is by Clausius and Mossotti's relation. A single permittivity is a mean over directions, and the single index and the reflectance follow from the mean electronic permittivity. The principal indices are listed lowest first, and the birefringence is their spread.", "Tensors have x along a and y in the plane of a and b, and a Born tensor is that of the atom at its site's listed position, with a row for each direction of the field. An element's sites are numbered in the structure's order.", "The listed frequencies are harmonic, at Γ and transverse, with each degenerate set given once. Stability away from Γ wasn't calculated.", "The remaining notes are on the crystal's structure and ground state.", "The gap in r²SCAN is typically 20 to 30% too narrow, by our tests.", "r²SCAN can choose the wrong magnetic order, or give one to a crystal that really has none."], "caution": "The crystal's structure or ground state is in some doubt; see the notes after the results.", "structure": {"cell": {"a": 16.543, "b": 11.182, "c": 5.421, "beta": 108.27}, "sites": [["Gd", "4e", 0, 0.1097, 0.25], ["Gd", "4e", 0, 0.6349, 0.25], ["Gd", "8f", 0.1689, 0.1166, 0.881], ["Mo", "8f", 0.1544, 0.3588, 0.4395], ["O", "8f", 0.073, 0.2367, 0.5862], ["O", "8f", 0.0808, 0.4668, 0.4848], ["O", "8f", 0.092, 0.0175, 0.0795], ["O", "8f", 0.1063, 0.2794, 0.1385], ["O", "8f", 0.2276, 0.2971, 0.7359], ["O", "8f", 0.2337, 0.4469, 0.3618]], "relaxed_in": "r²SCAN", "starting_structure": "a calculated one from the Materials Project"}, "values": {"static_permittivity": 19.9, "electronic_permittivity": 5.12, "ionic_permittivity": 14.8, "refractive_index": 2.26, "principal_refractive_indices": [2.217, 2.263, 2.309], "birefringence": 0.092, "reflectance_below_the_gap": 0.15, "electronic_polarisability_Å3_per_formula_unit": 16.1, "static_permittivity_tensor": [[25.1, 0, -0.8], [0, 15.8, 0], [-0.8, 0, 18.8]], "electronic_permittivity_tensor": [[5.33, 0, 0.01], [0, 4.92, 0], [0.01, 0, 5.12]], "born_charges_e": [{"site": "Gd1", "mean": 4.15, "tensor": [[4.41, 0, 0.27], [0, 4.15, 0], [0.51, 0, 3.87]]}, {"site": "Gd2", "mean": 4.46, "tensor": [[5.03, 0, -0.25], [0, 3.82, 0], [0.02, 0, 4.55]]}, {"site": "Gd3", "mean": 4.37, "tensor": [[4.11, 0, 0.2], [0.38, 4.4, -0.64], [-0.48, 0.17, 4.6]]}, {"site": "Mo", "mean": 5.56, "tensor": [[6.29, 0.35, -0.25], [0.47, 5.07, -0.33], [0.19, -0.27, 5.34]]}, {"site": "O1", "mean": -2.64, "tensor": [[-2.79, 0.06, 0.16], [0.02, -2.76, 0.03], [0.04, -0.08, -2.37]]}, {"site": "O2", "mean": -2.1, "tensor": [[-2.68, 1.27, 0.41], [1.17, -2.49, 0.11], [0.29, 0.07, -1.13]]}, {"site": "O3", "mean": -2.75, "tensor": [[-3.04, 0, 0.26], [-0.02, -2.57, 0.22], [0.39, 0.19, -2.64]]}, {"site": "O4", "mean": -2.23, "tensor": [[-1.44, -0.24, -0.44], [-0.11, -1.76, -0.8], [-0.52, -0.84, -3.48]]}, {"site": "O5", "mean": -2.27, "tensor": [[-1.87, 0.3, -0.93], [0.19, -1.79, 0.78], [-0.86, 0.65, -3.14]]}, {"site": "O6", "mean": -2.26, "tensor": [[-3.29, -1.04, 0.58], [-1.26, -2.09, 0.11], [0.68, 0.23, -1.38]]}], "infrared_active_frequencies_cm-1": [77, 85, 92, 96, 99, 114, 127, 132, 139, 140, 151, 151, 156, 169, 178, 195, 200, 201, 216, 219, 241, 260, 264, 272, 289, 305, 320, 326, 331, 356, 358, 362, 380, 392, 420, 429, 438, 460, 472, 500, 501, 550, 589, 684, 690, 718, 735, 751, 769, 827, 837], "permittivity_that_each_adds": [0.45, 0.0, 0.42, 0.03, 0.01, 0.01, 1.16, 0.02, 1.6, 0.88, 0.18, 0.67, 2.14, 0.22, 0.01, 0.1, 0.04, 0.03, 0.2, 0.32, 0.42, 0.18, 1.08, 0.28, 0.67, 0.34, 0.33, 0.13, 0.09, 0.21, 0.01, 0.2, 0.04, 0.2, 0.22, 0.3, 0.01, 0.18, 0.05, 0.03, 0.3, 0.03, 0.0, 0.15, 0.4, 0.0, 0.15, 0.07, 0.18, 0.01, 0.04], "other_optical_frequencies_cm-1": [74, 78, 88, 98, 101, 105, 113, 116, 120, 121, 125, 138, 151, 162, 163, 177, 182, 189, 195, 207, 213, 226, 239, 256, 273, 274, 279, 303, 316, 335, 352, 357, 365, 372, 382, 385, 387, 421, 429, 439, 466, 478, 493, 511, 562, 564, 694, 701, 714, 737, 763, 816, 844, 851], "highest_polar_longitudinal_frequency_cm-1": 857}, "ground_state": {"method": "r²SCAN", "program": "dft", "energy_above_hull_meV_per_atom": 0, "magnetic_order": "antiferromagnetic", "kind_of_order_is_decided_in_this_method": false}, "notes_on_the_results": {"notes": ["Perturbation theory here doesn't take r²SCAN with spin, so the crystal was relaxed again in PBEsol+U, with a U of 4.38 eV on Mo. These results are for that crystal, and the structure that is given is the one from which it began. The new cell is 2.3% smaller, and its gap on the k-mesh is 2.18 eV.", "Of the 14.8 that the ions add to the mean permittivity, 2.14 comes from the vibration at 156 cm⁻¹ (kinetic energy 71% O, 18% Gd and 10% Mo) and 1.60 from that at 139 cm⁻¹ (41% Gd, 33% O and 26% Mo). The lowest vibration that adds 0.1 or more is at 77 cm⁻¹ (65% Gd, 21% Mo and 14% O), and adds 0.45. The polar vibrations' mean frequency, weighted by what each adds and taken over inverse squares, is 166 cm⁻¹.", "The lowest optical vibration's kinetic energy is 84% Gd, and the highest one's 89% O and 11% Mo.", "The structure's symmetry forbids piezoelectricity.", "The remaining notes are on the crystal's structure and ground state.", "The magnetic order is undecided, since the lowest states are too close to rank with confidence."]}, "run_times": {"this_property": ["PBEsol+U single point (36 atoms, 24 k-points, spin-polarised): 4.5 min on 4 vCPUs (AMD EPYC).", "PBEsol+U single point (36 atoms, 105 k-points, spin-polarised): 5.9 min on 16 vCPUs (Intel Xeon).", "PBEsol+U relaxation (36 atoms, 24 k-points, spin-polarised, 12 steps): 9.7 min on 16 vCPUs (Intel Xeon).", "PBEsol+U single point with band energies, 3 runs (36 atoms, 105 k-points, spin-polarised): from 2.9 min (bands at 9 k-points) to 5.1 min (bands at 21 k-points) on 16 vCPUs, summing to 12 min.", "PBEsol+U DFPT Γ-point phonons, permittivity and Born charges with their ground state (36 atoms, 36 k-points, 288-point k-mesh for the field's response in a reduced basis, spin-polarised): 3.0 h on 32 vCPUs (Intel Xeon).", "Together these used 104 vCPU-hours."]}}